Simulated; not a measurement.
{"fragment": "SiF3N(CH3)2", "formula": "SiC2H6NF3", "face": "NiSi(111)", "about": "Part of a network of reactions for the thermal atomic layer deposition of NiSi on itself. The slab was cut from the crystal at rev-vdW-DF2's lattice (a = 5.156, b = 3.364, c = 5.600 Å), and is 8.2 Å thick, with its lowest 57% of atoms held and Ni and Si outermost. In rev-vdW-DF2 it had the lowest surface energy, by only 1 to 3%, of 39 endings of 9 low-index faces that aren't polar, each in its smallest cell, at chemical potentials midway between those of the film's equilibria with its two neighbouring solids. In rev-vdW-DF2's tests of this slab with Cl, CO and an adatom, a finer k-mesh than the energies' moved an energy of adsorption by up to 0.01 eV (0.8%), a wider cell (where the site was the same) by 0.009 eV (0.7%), and more held layers by 0.03 eV (2.3%), where the percentages are of those energies' mean size.", "method": "Plane-wave PAW DFT. rev-vdW-DF2 made the structures and vibrations, from starts that learned potentials proposed, and r²SCAN+rVV10, optB88-vdW and RPBE are single points on those structures. optB88-vdW is close kin to rev-vdW-DF2, so their agreement shows little, and RPBE has no dispersion, so it binds large fragments too weakly. A star marks what is adsorbed. Each fragment is alone in its cell on a clean face, where a film that grows is crowded and rough. Energies are electronic, with no zero-point energy unless they say so. The slab is Ni42Si48, with its lowest 51 atoms held, in a cell of 1.16 nm² by 25 Å, with a dipole correction. Its k-mesh is 2×2 shifted for structures and 3×3 shifted for energies, which are extrapolated from a Gaussian smearing of 0.2 eV. Each energy had a search for lower electronic states. rev-vdW-DF2's also tested for a magnet, and the other methods have spin only where it found one. Free molecules and solids were relaxed in rev-vdW-DF2 too, in cells and meshes of their own, and each method has one cutoff for them and the slab. Atoms count as bonded within 1.22 times the sum of their covalent radii plus 0.1 Å, and hollows of different stacking aren't told apart. Wavenumbers are with the slab held still, so by the reduced mass the stretch of a bond to one of its atoms is too low, by up to about half where that atom is much the lighter.", "search": "The learned potential PET-MAD relaxed 112 starts, which were made by bringing the free molecule down onto the face, so a form that lies behind a barrier isn't among them. It then tried 96 changes to the lowest. Another learned potential relaxed 144 more starts. DFT relaxed 4 of the proposed structures.", "known_errors": ["Against 9 binding energies of H, O and small molecules on Ru, Rh and Ir, derived from measurements, the mean absolute error was 0.33 eV (29% of the mean size) in rev-vdW-DF2, 0.49 (43%) in r²SCAN+rVV10, 0.33 (29%) in optB88-vdW and 0.29 (25%) in RPBE. In rev-vdW-DF2, all of them were too strong. RPBE's error is mostly that of NH₃ and two alkanes, which it binds too weakly or not at all. In rev-vdW-DF2, 7 differences between them of over 0.2 eV (0.61 on average) were 25% off, and 100% had the right sign. So rev-vdW-DF2 missed our pass mark (0.2 eV and 25%, with differences under 50% off and 85% right in sign). Trends between faces are barely tested. No measured case had a halogen, a precursor or a large ligand, or was on Mo or a compound.", "A random 75 early fragments were searched again, about three times as hard and from another seed. In rev-vdW-DF2 that found a state over 0.1 eV lower (3% of a mean formation energy) in 6 of them, by at most 0.8 eV. The larger ones among them had had about 50 to 65 starts on PET-MAD, where later ones have 112."], "adsorption_energy_eV": {"reaction": "SiF3N(CH3)2(g) → SiF3N(CH3)2*", "rev-vdW-DF2": -0.67, "r²SCAN+rVV10": -0.88, "optB88-vdW": -0.72, "RPBE": 0.42, "range": "1.30 eV, 193% of their mean size (0.21 eV without RPBE)", "signs": "differ, but only by RPBE's"}, "formation_energy_eV": {"reaction": "2 CH4(g) + NH3(g) + SiH4(g) + 3 HF(g) → SiF3N(CH3)2* + 6 H2(g)", "rev-vdW-DF2": -3.24, "r²SCAN+rVV10": -3.53, "optB88-vdW": -3.5, "RPBE": -1.23, "range": "2.30 eV, 80% of their mean size (0.29 eV without RPBE)", "signs": "agree"}, "desorption": {"about": "Whole, by detailed balance with an ideal gas, assuming that every collision sticks with no barrier, on 15 sites a nm². It may react sooner. The adsorbate's atoms vibrate harmonically on a rigid slab, with imaginary modes and those under 50 cm⁻¹ raised to that, which understates the entropy of what is loosely bound.", "°C": [200, 300, 400], "rev-vdW-DF2_zero_point_change_on_adsorbing_eV": 0.03, "free_energy_of_adsorption_at_10_Pa_eV": {"rev-vdW-DF2": [0.71, 0.99, 1.26], "r²SCAN+rVV10": [0.5, 0.78, 1.05], "optB88-vdW": [0.66, 0.93, 1.2]}, "log10_rate_constant_per_s": {"rev-vdW-DF2": [11.5, 12.5, 13.2], "r²SCAN+rVV10": [9.2, 10.6, 11.6], "optB88-vdW": [10.8, 12.0, 12.8], "range": [2.3, 1.9, 1.6]}, "unbound_at_this_structure_or_too_weakly_bound_for_a_rate_in": ["RPBE"]}, "in_rev-vdW-DF2": {"bonded": "N to 1 Si", "bonds_to_the_slab_Å": {"N5–Si(s)": [2.16]}, "own_bonds_Å": {"C1–N5": 1.51, "N5–C6": 1.5, "N5–Si10": 1.78, "Si10–F11": 1.57, "Si10–F12": 1.59, "Si10–F13": 1.57}, "bader_charge_e": -0.05, "bader_charges_e": {"C1": 0.23, "N5": -1.49, "C6": 0.24, "Si10": 3.24, "F11": -0.85, "F12": -0.84, "F13": -0.86}, "work_function_eV": {"clean": 4.92, "with_it": 4.08}, "largest_move_of_a_slab_atom_Å": 0.07, "wavenumbers_cm-1": "27 48 57 75 85 114 157 208 227 249 265 276 285 299 370 397 446 636 819 864 932 970 985 1079 1083 1151 1207 1387 1412 1421 1428 1440 1447 2928 2936 3006 3011 3026 3033", "poses_and_their_eV_above_it_on_the_structures_mesh": [["N to 1 Si", 0.0], ["N to 1 Si", 0.02]], "structure_Å": "C1 0.00 0.00 2.65; H2 -0.08 0.20 3.73; H3 0.18 0.94 2.11; H4 0.84 -0.68 2.45; N5 -1.28 -0.61 2.14; C6 -2.42 0.34 2.43; H7 -2.49 0.52 3.51; H8 -2.22 1.28 1.91; H9 -3.36 -0.08 2.05; Si10 -1.54 -2.12 3.05; F11 -0.34 -3.12 2.87; F12 -1.56 -1.72 4.58; F13 -2.94 -2.75 2.73; Si(s) -1.04 -0.86 0.01"}, "run_times": ["a search for a fragment's poses with the learned potential PET-MAD (103 atoms): 1,139 s on 16 vCPUs (Intel Xeon).", "relaxations with a learned potential, and not DFT (103 atoms): 39 s on one shared H100.", "rev-vdW-DF2 relaxation of a slab, 5 runs (90 to 103 atoms): 40 to 151 s each on 16 vCPUs (AMD EPYC).", "rev-vdW-DF2 single point on a slab, with a search for lower electronic states, 3 runs (90 to 103 atoms): 27 to 340 s each on 16 vCPUs (AMD EPYC).", "r²SCAN+rVV10 single point on a slab, with a search for lower electronic states, 2 runs (90 to 103 atoms): 126 to 135 s each on 16 vCPUs (AMD EPYC).", "optB88-vdW single point on a slab, with a search for lower electronic states, 2 runs (90 to 103 atoms): 44 to 75 s each on 16 vCPUs (AMD EPYC).", "RPBE single point on a slab, with a search for lower electronic states, 2 runs (90 to 103 atoms): 29 to 52 s each on 16 vCPUs (AMD EPYC).", "rev-vdW-DF2 force constants of an adsorbate by finite differences in the DFT code, 3 runs (103 atoms): 290 to 576 s each on 16 vCPUs (AMD EPYC)."]}